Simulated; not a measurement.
{"formula": "BaAu2GeTe4", "space_group": "I222", "property": "dielectric response", "method": {"name": "r²SCAN perturbation theory for the field, and r²SCAN+rVV10 finite displacements for the vibrations, at 0 K", "program": "dft", "known_error": "In our tests against measurements, in r²SCAN, electronic permittivities were typically 5% off (81 crystals)."}, "notes": ["HSE06, or a U, can also open a gap in a crystal that is really a metal, and an insulator's response then doesn't apply to it.", "The remaining notes are on the crystal's structure and ground state.", "The ground state's two gaps alone don't show whether spin–orbit coupling has inverted the bands."], "caution": "The crystal's structure or ground state is in some doubt; see the notes after the results.", "structure": {"cell": {"a": 7.24, "b": 8.276, "c": 8.766}, "sites": [["Ba", "2a", 0, 0, 0], ["Au", "4j", 0, 0.5, 0.167], ["Ge", "2c", 0, 0, 0.5], ["Te", "8k", 0.2067, 0.1847, 0.6704]], "relaxed_in": "r²SCAN+rVV10", "starting_structure": "a calculated one from the Alexandria database"}, "values": {"static_permittivity": null, "electronic_permittivity": null, "ionic_permittivity": null, "refractive_index": null, "principal_refractive_indices": null, "birefringence": null, "reflectance_below_the_gap": null, "electronic_polarisability_Å3_per_formula_unit": null, "static_permittivity_tensor": null, "electronic_permittivity_tensor": null, "born_charges_e": null, "infrared_active_frequencies_cm-1": null, "permittivity_that_each_adds": null, "other_optical_frequencies_cm-1": null, "highest_polar_longitudinal_frequency_cm-1": null}, "ground_state": {"method": "r²SCAN+rVV10", "program": "dft", "energy_above_hull_meV_per_atom": 44, "magnetic_order": "none"}, "notes_on_the_results": {"notes": ["No permittivity is given. In r²SCAN+rVV10 the crystal has no gap, so it screens a steady field completely.", "The crystal has no gap in r²SCAN+rVV10, and a separate run found one of 0.06 eV in HSE06. Band gap in HSE06, with spin–orbit coupling: 0.07 eV, against 0.06 eV without it.", "The remaining notes are on the crystal's structure and ground state.", "The ground state's bands, in r²SCAN+rVV10, touch or overlap only slightly, and that functional can close a real gap."]}}